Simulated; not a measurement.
{"formula": "MgMn5Cr(PO4)6", "space_group": "P1", "property": "orbital make-up of the electronic states", "method": {"name": "r²SCAN+U (U = 1.7 eV on Mn and 1 eV on Cr), with Löwdin's projections of the states", "program": "our DFT code", "known_error": "In our tests on eleven compounds of Cr to Ni, VASP's U, which acts on other orbitals than our DFT code's, gave the d states 1 to 9 points more of the valence edge, in one made the lowest empty state another band's, and moved the d states' centre up by up to 0.4 eV and the anion's p down by up to 0.6 in the five where those were compared, while another choice of orbitals often changes a share by 10 to 60% of itself."}, "notes": ["Our DFT code projects the states on free atoms' orbitals, made orthogonal by Löwdin's method, and our own script averages over energy, so counts and shares are approximate.", "A shell's centre is the mean energy of the middle 80% of its filled states, over all its element's atoms, and its marks are the means around their 10% and 90% points. Its count includes its share of the bonds, so a formally empty shell has one too.", "What a shell has below the lowest energy that is counted, as in the 2s bands of N, O and F, is left out, so its count can be short.", "Energies are from the valence-band top, and states are counted down to −12 eV. A shell may have gaps between its marks, so its centre is a mean and needn't be a level. Weight in a distant band can pull a mark far out, and the centre too.", "The U lowers the filled states of the shell that it acts on and raises the empty ones, so these figures depend on its size.", "The shares of the highest filled and the lowest empty state are means over any states that are degenerate with them. Those within 0.3 eV can differ, since a flatter band nearby can outweigh that state.", "The rest of the states lies in shells that aren't named, such as most elements' outer s, or in no orbital, as between the atoms. Most metals' empty p shells aren't projected on, so their neighbours' counts and shares take in part of that weight.", "The remaining notes are on the crystal's structure and ground state.", "In our tests on oxides, the gap in r²SCAN with a U missed measured ones by 0.5 eV on average, and was about as often too wide as too narrow.", "r²SCAN+U can choose the wrong magnetic order, or give one to a crystal that really has none."], "caution": "The crystal's structure or ground state is in some doubt; see the notes after the results.", "values": {"filled_shells": {"Mn 3d": {"electrons_per_atom": 5.0, "centre_eV": -3.13, "lower_mark_eV": -6.1, "upper_mark_eV": -0.9}, "Cr 3d": {"electrons_per_atom": 4.0, "centre_eV": -2.38, "lower_mark_eV": -6.3, "upper_mark_eV": -0.2}, "P 3p": {"electrons_per_atom": 1.0, "centre_eV": -5.85, "lower_mark_eV": -7.2, "upper_mark_eV": -2.8}, "O 2p": {"electrons_per_atom": 5.1, "centre_eV": -3.67, "lower_mark_eV": -7.3, "upper_mark_eV": -1.1}}, "shares_within_0.3_eV_of_the_valence_band_top_percent": {"O 2p": 56, "Mn 3d": 23, "Cr 3d": 16, "P 3p": 1, "the rest": 4}, "shares_within_0.3_eV_of_the_conduction_band_bottom_percent": {"Mn 3d": 57, "O 2p": 32, "P 3p": 2, "Cr 3d": 1, "the rest": 9}, "shares_of_the_highest_filled_state_percent": {"O 2p": 55, "Cr 3d": 28, "Mn 3d": 14, "P 3p": 1, "the rest": 3}, "shares_of_the_lowest_empty_state_percent": {"Mn 3d": 56, "O 2p": 32, "Cr 3d": 2, "P 3p": 1, "the rest": 9}, "other_spins_edge_below_the_valence_band_top_eV": 0.07, "other_spins_edge_above_the_conduction_band_bottom_eV": 0.02, "top_and_bottom_have_opposite_spins": false}, "structure": {"cell": {"a": 8.458, "b": 8.223, "c": 8.552, "alpha": 92.51, "beta": 116.14, "gamma": 119.51}, "sites": [["Mg", "1a", 0.0087, 0.0095, 0.017], ["Mn", "1a", 0.1813, 0.4776, 0.2757], ["Mn", "1a", 0.5664, 0.7781, 0.9592], ["Mn", "1a", 0.6131, 0.2894, 0.4896], ["Mn", "1a", 0.8368, 0.0924, 0.5772], ["Mn", "1a", 0.8388, 0.5906, 0.1726], ["Cr", "1a", 0.1809, 0.9841, 0.7724], ["P", "1a", 0.0879, 0.5739, 0.575], ["P", "1a", 0.1222, 0.1045, 0.4013], ["P", "1a", 0.3672, 0.8827, 0.1583], ["P", "1a", 0.4094, 0.3841, 0.0928], ["P", "1a", 0.6876, 0.6807, 0.6811], ["P", "1a", 0.6865, 0.1692, 0.8758], ["O", "1a", 0.0522, 0.0438, 0.5402], ["O", "1a", 0.0909, 0.59, 0.3933], ["O", "1a", 0.0505, 0.7274, 0.6167], ["O", "1a", 0.0617, 0.2491, 0.3416], ["O", "1a", 0.2278, 0.673, 0.1532], ["O", "1a", 0.2806, 0.2482, 0.8944], ["O", "1a", 0.2209, 0.939, 0.0245], ["O", "1a", 0.232, 0.3312, 0.1367], ["O", "1a", 0.2851, 0.5968, 0.7251], ["O", "1a", 0.3592, 0.2004, 0.4866], ["O", "1a", 0.4485, 0.0614, 0.7989], ["O", "1a", 0.5239, 0.9089, 0.1021], ["O", "1a", 0.4989, 0.6556, 0.5169], ["O", "1a", 0.5773, 0.36, 0.2354], ["O", "1a", 0.5102, 0.0245, 0.3605], ["O", "1a", 0.5479, 0.6001, 0.1032], ["O", "1a", 0.6945, 0.6898, 0.8683], ["O", "1a", 0.7382, 0.5328, 0.6561], ["O", "1a", 0.7392, 0.1963, 0.7249], ["O", "1a", 0.7571, 0.0298, 0.9519], ["O", "1a", 0.8213, 0.3635, 0.0329], ["O", "1a", 0.8907, 0.9004, 0.7376], ["O", "1a", 0.8911, 0.3641, 0.5276], ["O", "1a", 0.9935, 0.9188, 0.23]], "relaxed_in": "r²SCAN+U (U = 1.7 eV on Mn and 1 eV on Cr)", "starting_structure": "a calculated one from the Materials Project"}, "ground_state": {"method": "r²SCAN+U", "program": "our DFT code", "energy_above_hull_meV_per_atom": 51, "magnetic_order": "ferrimagnetic", "kind_of_order_is_decided_in_this_method": false}, "notes_on_the_results": {"notes": ["The remaining notes are on the crystal's structure and ground state.", "The crystal's relaxation moved far from the starting structure.", "The magnetic order is undecided, since the lowest states are too close to rank with confidence.", "The electrons with a U may settle in several states, and this is the lowest that a search found in this cell."]}, "run_times": {"this_property": ["Our DFT code, r²SCAN+U single point with density of states (37 atoms, 4×4×4 k-mesh, 576-point k-mesh for the density of states, spin-polarised): 14 min on 16 vCPUs (AMD EPYC)."]}}